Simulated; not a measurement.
{"formula": "Cs2HfF6", "space_group": "P-3m1", "property": "the phonon spectrum, its stability, and the vibrational entropy and zero-point energy", "method": {"name": "harmonic phonons, starting from the crystal as relaxed in r²SCAN", "program": "dft", "settings": {"functional": "PBEsol"}, "run_in": "PBEsol", "as_run": ["The crystal was first relaxed again in that method, from 19.54 to 19.34 Å³ per atom.", "The LO–TO splitting is from Born charges and ε∞ found by perturbation theory with PBEsol."], "by_quantity": ["standard entropy: PBEsol, harmonic, at 298 K, on the crystal relaxed again in that", "heat capacity: PBEsol, harmonic, at constant volume, at 298 K, on the crystal relaxed again in that", "highest phonon at Γ without LO–TO splitting: PBEsol, harmonic, on the crystal relaxed again in that"], "in_general": "Force constants come from frozen waves, after relaxing the crystal again if the functional is another, and the LO–TO splitting from Born charges. Anharmonicity is left out, so a structure that heat keeps stable can have imaginary modes. Soft modes depend strongly on the cell, and therefore on the functional. Nine in ten simple crystals' entropies lie within 6% of measured ones (76 tests; CRC Handbook; Robie and Hemingway, 1995). The DFT code gives the forces and Born charges. Our own scripts find the force constants and frequencies at the calculated wavevectors. phonopy interpolates between them, and the scripts sum over its modes."}, "notes": ["Harmonic phonons with PBEsol, by frozen waves at 6 distinct wavevectors, interpolated by phonopy from a superlattice that is at least 12 Å across. The crystal was first relaxed again in that method, from 19.54 to 19.34 Å³ per atom. The LO–TO splitting is from Born charges and ε∞ found by perturbation theory with PBEsol.", "Dispersion: every mode's frequency in cm⁻¹ along three lines from Γ, in the reciprocal axes of the conventional cell, up to the wave that doubles the primitive cell. A point with * is interpolated. At ζ = 0 the modes have the field of a long wave along that line."], "values": {"has_no_imaginary_phonon_by_PBEsol": true, "lowest_optical_phonon_at_Γ_(negative_if_imaginary)_by_PBEsol_in_cm⁻¹": 50, "highest_phonon_at_Γ_without_the_LO_shift_by_PBEsol_in_cm⁻¹": 572, "lowest_phonon_among_the_waves_that_double_the_cell_(negative_if_imaginary)_by_PBEsol_in_cm⁻¹": 35, "most_imaginary_phonon_(negative_or_0_if_there_is_none)_by_PBEsol_in_cm⁻¹": 0, "top_of_the_phonon_spectrum_by_PBEsol_in_cm⁻¹": 572, "mean_phonon_frequency_by_PBEsol_in_cm⁻¹": 197, "ratio_of_the_lowest_phonon_gap's_upper_edge_to_its_lower_(1_if_there_is_no_gap)_by_PBEsol": 1.78, "zero-point_energy_by_PBEsol_in_meV_per_atom": 36.6, "vibrational_entropy_at_298_K_by_PBEsol_in_J/(K·mol_of_atoms)": 37.4, "harmonic_heat_capacity_at_298_K_by_PBEsol_in_J/(K·mol_of_atoms)": 22.3}, "structure": {"cell": {"a": 6.382, "c": 4.986}, "sites": [["Cs", "2d", "1/3", "2/3", 0.3032], ["Hf", "1a", 0, 0, 0], ["F", "6i", 0.1513, 0.8487, 0.7779]], "relaxed_in": "r²SCAN", "starting_structure": "a measured one from the Crystallography Open Database"}, "notes_on_the_results": {"notes": ["Structure in PBEsol: {\"group\": \"P-3m1\", \"cell\": {\"a\": 6.338, \"c\": 5.005}, \"sites\": [[\"Cs\", \"2d\", \"1/3\", \"2/3\", 0.3044], [\"Hf\", \"1a\", 0, 0, 0], [\"F\", \"6i\", 0.1523, 0.8477, 0.7786]]} Neighbours: Cs has 12 F (3 at 3.10, 6 at 3.20 and 3 at 3.30 Å) [CsF₁₂ anticuboctahedron]. Hf has 6 F at 2.01 Å [HfF₆ octahedron]. F has 1 Hf at 2.01 Å and 4 Cs (1 at 3.10, 2 at 3.20 and 1 at 3.30 Å). The shortest Cs–Hf distance is 3.96 Å.", "Stability: no mode is imaginary at the wavevectors that were calculated, and the interpolation finds none between them, though it can miss a weak instability to a uniform strain.", "At Γ the optical modes are at 50, 56, 59, 62 (×2), 69 (×2), 70 (×2), 129 (×2), 144, 158, 191 (×2), 227 (×2), 238, 457, 461 (×2), 469 (×2) and 572 cm⁻¹. That is without the field of a longitudinal wave, which raises no mode above the highest. The whole spectrum's top is 572 cm⁻¹.", "On the zone's boundary, where a wave doubles the cell, the lowest mode at each point is 35 cm⁻¹ at M, 38 cm⁻¹ at L and 41 cm⁻¹ at A. The softest has 48% of its kinetic energy on Hf, 31% on F and 20% on Cs, and moves the atoms mostly along c.", "Branches, with each element's share of their kinetic energy: 21 from 0 to 247 cm⁻¹ (59% F, 29% Cs, 12% Hf); 5 from 440 to 523 cm⁻¹ (90% F); 1 from 570 to 572 cm⁻¹ (100% F). The widest gap between them spans 193 cm⁻¹. The lowest gap runs from 247 to 440 cm⁻¹, and the frequency of its upper edge is 1.78 times that of its lower edge.", "The mean frequency is 197 cm⁻¹. By element it is 56 for Cs, 150 for Hf and 251 for F. At 298 K the root-mean-square displacement along one axis, averaged over all directions, is 0.159 Å for Cs, 0.127 Å for Hf and 0.186 Å for F.", "The zero-point energy is 36.6 meV per atom, and the vibrational free energy, with it, is −29 meV per atom at 298 K, −174 at 600 K and −425 at 1000 K. At 298 K the entropy is 37.4 and the heat capacity at constant volume 22.3 J/(K·mol of atoms), which is 89% of 3R. These leave out anharmonicity and thermal expansion.", "Along (ζ, 0, 0), ζ = 0: 0 (×3), 50, 56, 59, 62 (×2), 69 (×2), 70, 99, 129, 129, 144, 158, 191, 227 (×2), 227, 238, 457, 461, 469 (×2), 523, 572; ζ = 1/4*: 21, 21, 42, 48, 51, 56, 60, 64, 70, 74 (×2), 93, 127, 132, 149, 156, 193, 224, 225, 235, 237, 448, 461, 470, 477, 521, 572; ζ = 1/2: 35, 36, 43, 45, 46, 57, 66, 70, 75, 75, 79, 81, 125, 134, 153, 154, 195, 221, 224, 236, 240, 441, 462, 469, 483, 517, 571.", "Along (ζ, ζ, 0), ζ = 0: as above; ζ = 1/3*: 35, 40 (×2), 45, 53 (×2), 71 (×2), 74, 76 (×2), 80, 131 (×2), 152, 157, 204 (×2), 236 (×2), 236, 440, 465 (×2), 501 (×2), 571; ζ = 1/2: 35, 36, 43, 45, 46, 57, 66, 70, 75, 75, 79, 81, 125, 134, 153, 154, 195, 221, 224, 236, 240, 441, 462, 469, 483, 517, 571.", "Along (0, 0, ζ), ζ = 0: 0 (×3), 50, 59, 62 (×2), 69 (×2), 70 (×2), 80, 129 (×2), 144, 191 (×2), 200, 227 (×2), 238, 461 (×2), 469 (×2), 516, 572; ζ = 1/4: 23 (×2), 37, 52, 58 (×2), 65 (×3), 70 (×2), 77, 118 (×2), 142, 192 (×2), 204, 230 (×2), 233, 458 (×2), 472 (×2), 509, 572; ζ = 1/2: 41 (×2), 50 (×2), 53, 62, 67, 67 (×2), 69 (×2), 72, 102 (×2), 139, 194 (×2), 214, 223, 233 (×2), 455 (×2), 473 (×2), 503, 572."]}, "run_times": {"this_calculation": ["PBEsol single point, 33 runs: from 1 s (9 atoms, 60 k-points) to 23 s (18 atoms, 64 k-points) on 4 vCPUs (AMD EPYC), summing to 8.4 min.", "PBEsol single point, 12 runs (36 atoms, 32 k-points): 13 to 19 s each on 16 vCPUs (AMD EPYC), summing to 3.2 min.", "PBEsol relaxation (9 atoms, 60 k-points, 6 steps): 6 s on 4 vCPUs (AMD EPYC).", "PBEsol single point with band energies, 2 runs (9 atoms, 80 k-points): 2 s (bands at 27 k-points) and 5 s (bands at 52 k-points) on 4 vCPUs (AMD EPYC).", "PBEsol DFPT permittivity and Born charges with their ground state (9 atoms, 80 k-points): 20 s on 4 vCPUs (AMD EPYC).", "phonopy, phonon spectrum and thermal properties from given force constants (9 atoms): 3 s on 4 vCPUs (AMD EPYC).", "phonopy, phonon dispersion from given force constants (9 atoms): 1 s on 4 vCPUs (AMD EPYC).", "Together these used 87 vCPU-minutes."]}}